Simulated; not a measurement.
{"formula": "MnO2", "space_group": "Pbcn", "property": "orbital make-up of the electronic states", "method": {"name": "r²SCAN+U (U = 1.7 eV on Mn), with Löwdin's projections of the states", "program": "our DFT code", "known_error": "In our tests on eleven compounds of Cr to Ni, VASP's U, which acts on other orbitals than our DFT code's, gave the d states 1 to 9 points more of the valence edge, in one made the lowest empty state another band's, and moved the d states' centre up by up to 0.4 eV and the anion's p down by up to 0.6 in the five where those were compared, while another choice of orbitals often changes a share by 10 to 60% of itself."}, "notes": ["Our DFT code projects the states on free atoms' orbitals, made orthogonal by Löwdin's method, and our own script averages over energy, so counts and shares are approximate.", "A shell's centre is the mean energy of the middle 80% of its filled states, over all its element's atoms, and its marks are the means around their 10% and 90% points. Its count includes its share of the bonds, so a formally empty shell has one too.", "What a shell has below the lowest energy that is counted, as in the 2s bands of N, O and F, is left out, so its count can be short.", "Energies are from the valence-band top, and states are counted down to −12 eV. A shell may have gaps between its marks, so its centre is a mean and needn't be a level. Weight in a distant band can pull a mark far out, and the centre too.", "The U lowers the filled states of the shell that it acts on and raises the empty ones, so these figures depend on its size.", "The shares of the highest filled and the lowest empty state are means over any states that are degenerate with them. Those within 0.3 eV can differ, since a flatter band nearby can outweigh that state.", "The rest of the states lies in shells that aren't named, such as most elements' outer s, or in no orbital, as between the atoms. Most metals' empty p shells aren't projected on, so their neighbours' counts and shares take in part of that weight.", "The remaining notes are on the crystal's structure and ground state.", "In our tests on oxides, the gap in r²SCAN with a U missed measured ones by 0.5 eV on average, and was about as often too wide as too narrow.", "r²SCAN+U can choose the wrong magnetic order, or give one to a crystal that really has none."], "caution": "The crystal's structure or ground state is in some doubt; see the notes after the results.", "values": {"filled_shells": {"Mn 3d": {"electrons_per_atom": 4.8, "centre_eV": -4.35, "lower_mark_eV": -6.5, "upper_mark_eV": -1.7}, "O 2p": {"electrons_per_atom": 4.9, "centre_eV": -3.43, "lower_mark_eV": -6.3, "upper_mark_eV": -0.8}}, "shares_within_0.3_eV_of_the_valence_band_top_percent": {"O 2p": 84, "Mn 3d": 15, "the rest": 1}, "shares_within_0.3_eV_of_the_conduction_band_bottom_percent": {"Mn 3d": 74, "O 2p": 20, "the rest": 6}, "shares_of_the_highest_filled_state_percent": {"O 2p": 82, "Mn 3d": 17, "the rest": 1}, "shares_of_the_lowest_empty_state_percent": {"Mn 3d": 78, "O 2p": 15, "the rest": 7}}, "structure": {"cell": {"a": 4.285, "b": 5.309, "c": 4.81}, "sites": [["Mn", "4c", 0, 0.1419, 0.25], ["O", "8d", 0.2336, 0.114, 0.5791]], "relaxed_in": "r²SCAN+U (U = 1.7 eV on Mn)", "starting_structure": "a calculated one from the Open Quantum Materials Database"}, "ground_state": {"method": "r²SCAN+U", "program": "our DFT code", "energy_above_hull_meV_per_atom": 18, "magnetic_order": "antiferromagnetic"}, "notes_on_the_results": {"notes": ["The remaining notes are on the crystal's structure and ground state.", "The crystal lies 18 meV per atom above another structure of this formula, a measured one (COD 1514234) in space group P4_2/mnm."]}, "run_times": {"this_property": ["Our DFT code, r²SCAN+U single point with density of states (12 atoms, 150 k-points, 1,716-point k-mesh for the density of states, spin-polarised): 97 s on 16 vCPUs (Intel Xeon)."]}}